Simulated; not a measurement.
{"film": "amorphous In–Ga–Zn oxide (In:Ga:Zn = 1:3:6)", "defect": "one added H", "method": "Plane-wave PAW DFT in VASP 6.6.1, with the potentials In_d, Ga_d_GW, Zn, O and H, at 450 eV, in a periodic amorphous cell of about 72 metal atoms, made self-consistent at the one k-point (¼, ¼, ¼). Each run begins with a rough one in PBEsol, which in a charged cell gives a BRMIX warning, as it starts from neutral atoms. Every run is a single point at a structure that r²SCAN relaxed in our DFT code, in a cell that a learned potential had quenched. A defect's structure is a minimum from a search about one site. It needn't be the lowest there, nor its charge the stable one. The cell has one defect for about 100 O, and a uniform background cancels any charge. Its O are matched to the perfect film's by the least movement, which also names any vacant site, and a distance from the defect is from the nearest of that site and its H. r²SCAN and LAK are meta-GGAs, and HSE06 is a screened hybrid. A shift is a core electron's binding energy, as XPS sees it, less its element's mean in the perfect cell. An initial-state shift has no hole, and is that of the depth of r²SCAN's 1s level, for the metals too. A shift with the hole comes from the cost in total energy of taking an electron from one atom's O 1s, In 3d, Ga 2p or Zn 2p shell and out of the cell, while the valence electrons relax, without spin, and the atoms and the other core electrons are held. That cost less the 1s level's depth is set against its mean over eight O, or two atoms of that metal, drawn at random from the perfect cell, and the difference is added to the initial-state shift. A defect's cell is aligned with the perfect one on the levels of the half of the atoms that lie furthest from the defect. The atoms described are any hydroxyl's O, the nearest metal to any H on metal and, where electrons are trapped, the nearby metal or pair of metals whose spheres gain most s electrons in r²SCAN. Beside an H, those must also match the metals that hold the electrons in our DFT code. If that leaves no O or no metal, the most changed one is added, which is that within 4 Å whose 1s level the defect moves most, up or down. In, Ga and Zn count as bonded to O within 2.65, 2.35 and 2.5 Å, and to H within 2.45, 2.2 and 2.25, and H to O within 1.3.", "film's_making": "The film is modelled by 8 cubic, periodic and stoichiometric cells of 154 atoms, with no surface and no hydrogen of their own. A learned potential cooled each from a melt, at 10 K/ps from 1,900 to 700 K, at no pressure. r²SCAN relaxed the cells to zero pressure, though a cube keeps a shear stress of about 1 GPa, and aged them: it put a vacancy (neutral, and +2) or a proton at each O, or a hydride beside each metal atom, relaxed, undid that and relaxed again, and kept any form that was over 0.04 eV lower with no O–O or metal–metal bond. A wider search can still find lower ones. A sputtered or ALD film isn't made so, and its structure may differ.", "known_errors": "An initial-state shift can have the wrong sign beside a defect: in our first 450 or so defects, r²SCAN's hole added 0.4 to 1.0 eV at a hydroxyl, and took 0.3 to 1.0 eV from a metal with trapped electrons, 0.2 ± 0.1 from a hydride's metal and 0.1 ± 0.2 from an O beside a vacancy. Beside a charged defect that was alone, with no free carriers, the shifts would be roughly 0.2 eV higher for each positive charge and lower for each negative one, which can be 100% of them, and that isn't added. The few drawn atoms leave the zero of the shifts with a hole unsure by about 0.04 eV, or 8% of a shift of 0.5 eV. In five defects' cells, a cutoff of 600 eV or four k-points moved r²SCAN's shifts by at most 0.01 eV, or 2% of their mean size. Between gases, such shifts were within about 5% of those of PySCF with all electrons, though each metal had only two or three gases. No larger cell was tried, and no second code has repeated a film.", "lab_check": "Against hydroxyls' measured O 1s shifts in eight crystalline hydroxides and oxyhydroxides, r²SCAN's were 14% (0.16 eV) off on average, mostly too small, which passes our bar of 25%. LAK's and HSE06's were 12% off. In amorphous InGaZnO₄, ZnGa₂O₄ and ZnAl₂O₄, seven separations of O 1s from a metal's line, less the same in that metal's own oxide, were 92% (0.23 eV) off in r²SCAN, which misses that bar, though the sources themselves scatter by 0.1 to 0.3 eV. The shifts of metal–metal bonds in GaSe and InSe had the right sign and were 33% too small, but are too few for a test. No shift at a vacancy or a hydride was checked.", "series": "XPS shifts: added H atoms in amorphous In–Ga–Zn oxide (In:Ga:Zn = 1:3:6)", "cell": {"name": "cell 6, site 96", "atoms_with_no_defect": "In7 Ga21 Zn42 O84", "side_Å": 12.43, "film's_density_g/cm³": 5.44}, "charge": "−1", "hydrogen_is": "H on metal", "atoms_within_4_Å_of_the_defect_or_described_below,_by_their_numbers_in_this_cell,_xyz_in_Å": "H 154: 0.00 0.00 0.00; Zn 48: 0.17 0.27 -1.53; Zn 65: 1.44 0.64 0.96; O 92: 1.48 -1.26 1.51; O 77: -1.62 -1.81 0.51; Ga 14: -0.21 -1.92 1.66; O 101: 0.09 1.75 1.94; O 102: -0.84 2.18 -1.35; O 153: 2.04 -0.81 -1.73; O 120: 2.45 1.66 -0.29; Zn 46: 2.57 -1.74 -0.04; In 6: -1.76 0.85 2.58; In 4: -0.69 3.16 0.51; O 110: -0.64 0.26 -3.25; O 96: -2.64 1.94 0.98; Zn 31: -1.44 -3.02 -0.99; O 147: -0.95 -1.13 3.21; In 0: -3.59 -0.90 0.39; O 79: -3.57 0.28 -1.43; O 124: 0.19 -3.37 -1.91", "about_this_form": ["This form came from a search for H on metal, which usually isn't the lowest at this charge: in r²SCAN a hydroxyl beside a metal–metal bond is often lower."], "atoms": [{"line": "O 1s of atom 120", "is": "the most changed O within 4 Å", "neighbours_(and_how_many_O_each_metal_has)": "Ga at 1.90 Å (5 O), Zn at 1.91 Å (3 O), Zn at 2.08 Å (5 O), In at 2.63 Å (7 O)", "from_the_defect_Å": 2.97, "in_the_perfect_film": "Ga at 1.90 Å (5 O), Zn at 1.95 Å (4 O), Zn at 2.01 Å (4 O)", "moved_from_there_Å": 0.59, "initial-state_shift_in_r²SCAN_eV": -0.62, "of_which_the_change_from_the_perfect_film_eV": -0.24, "shift_with_the_hole_eV": {"r²SCAN": -0.77, "LAK": -0.78, "HSE06": -0.82}}, {"line": "Zn 2p of atom 48", "is": "the nearest metal to an H on metal", "neighbours": "O at 1.90, 2.17 and 2.17 Å; H at 1.57 Å; nearest metal Zn at 2.82 Å", "from_the_defect_Å": 1.57, "in_the_perfect_film": "O at 1.96, 2.01, 2.05 and 2.09 Å; nearest metal Zn at 2.81 Å", "moved_from_there_Å": 0.46, "initial-state_shift_in_r²SCAN_eV": 0.67, "of_which_the_change_from_the_perfect_film_eV": 0.33, "shift_with_the_hole_eV": {"r²SCAN": 0.26, "LAK": 0.27, "HSE06": 0.23}}], "other_atoms_within_4_Å": {"columns": "the atom (and its neighbours), its distance from the defect in Å, its initial-state shift in r²SCAN, and the change in that from the perfect film, in eV", "rows": ["Zn 65 (3 O and 1 H, was 4 O) 1.85 0.36 0.11", "O 92 (GaZn2) 2.46 0.15 0.17", "O 77 (InGaZn) 2.49 0.13 -0.12", "Ga 14 (4 O) 2.55 0.46 0.11", "O 101 (In2Zn2) 2.61 0.41 -0.03", "O 102 (In2Zn2) 2.70 -0.58 -0.05", "O 153 (InGaZn2) 2.79 0.10 -0.02", "Zn 46 (4 O) 3.10 -0.10 0.14", "In 6 (5 O) 3.23 0.27 -0.01", "In 4 (6 O) 3.27 0.02 0.01", "O 110 (Zn4) 3.32 -0.18 0.11", "O 96 (In3Zn) 3.42 -0.41 -0.09", "Zn 31 (4 O) 3.49 -0.21 0.05", "O 147 (InGa2Zn) 3.54 0.88 -0.03", "In 0 (5 O) 3.72 -0.02 0.04", "O 79 (In2GaZn) 3.85 0.02 0.06", "O 124 (GaZn2) 3.88 -0.48 0.07"]}, "initial-state_shifts_in_r²SCAN_of_the_cell's_84_O": {"mean_change_from_the_perfect_film_of_the_11_within_4_Å_eV": -0.02, "greatest_eV": {"here": 0.93, "at_the_same_sites_in_the_perfect_film": 1.05}, "number_over_+0.8_eV": {"here": 3, "at_the_same_sites_in_the_perfect_film": 3}}, "rough_addition_to_the_shifts_beside_the_defect_if_it_were_alone,_with_no_background_or_free_carriers,_as_a_point_charge_in_the_film's_calculated_static_permittivity_eV": -0.23, "mean_seconds_for_one_hole_on_16_vCPUs,_with_the_last_two_starting_from_r²SCAN's_orbitals": {"the start in PBEsol": 206, "r²SCAN": 260, "LAK": 334, "HSE06": 2402}, "run_times": ["r²SCAN ground state, with core levels and field gradients, in VASP, 2 runs (154 to 155 atoms): 302 to 434 s each on 16 vCPUs (AMD EPYC, Intel Xeon).", "single points with a core hole in r²SCAN, then LAK, then HSE06, in VASP, 2 runs (155 atoms): 3,104 to 3,301 s each on 16 vCPUs (AMD EPYC, Intel Xeon).", "LAK ground state, with core levels and field gradients, in VASP (155 atoms): 655 s on 16 vCPUs (AMD EPYC).", "HSE06 ground state, with core levels and field gradients, in VASP (155 atoms): 2,302 s on 16 vCPUs (AMD EPYC)."]}